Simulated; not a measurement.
{"formula": "InV2O5", "space_group": "Cmcm", "property": "Bader charges", "method": {"name": "r²SCAN+U (U = 1 eV on V), with Bader's analysis of the density", "program": "our DFT code", "known_error": "In our tests on over 100 crystals, our DFT code's and VASP's mean charges of an element differed by 0.01 e in the median, and by about 0.3 e at most, in perchlorates, where our DFT code's match a calculation with all the electrons."}, "notes": ["Sites are numbered by element in the order of the structure's list, and are given only where an element's atoms differ by 0.05 e or more.", "A Bader charge is not an oxidation state: in a salt it's usually smaller, and in an alloy it also counts how the atoms share the space.", "Our own script averages the atoms' charges, and gives any maximum of the density on a bond between two like atoms of a non-metal or metalloid to those atoms.", "Electrons between the atoms, as in an electride, count as an atom's unless the density has a maximum there.", "The remaining notes are on the crystal's structure and ground state.", "r²SCAN+U can choose the wrong magnetic order, or give one to a crystal that really has none.", "A U can give moments to a compound with one d electron that really has none, as it does the metal SrVO₃, and VO₂, whose ions really pair."], "caution": "The crystal's structure or ground state is in some doubt; see the notes after the results.", "values": {"mean_charges_e": {"In": 1.97, "V": 2.09, "O": -1.23}, "charges_of_unlike_sites_e": {"O1": -1.3, "O2": -1.19, "O3": -1.24}, "mean_basin_volumes_Å3": {"In": 12.7, "V": 7.7, "O": 13.7}}, "structure": {"cell": {"a": 3.654, "b": 10.014, "c": 10.604}, "sites": [["In", "4c", 0, 0.1879, 0.25], ["V", "8f", 0, 0.132, 0.5573], ["O", "4c", 0, 0.7869, 0.25], ["O", "8f", 0, 0.0456, 0.1071], ["O", "8f", 0, 0.3161, 0.0589]], "relaxed_in": "r²SCAN+U (U = 1 eV on V)", "starting_structure": "a calculated one from the Alexandria database"}, "ground_state": {"method": "r²SCAN+U", "program": "our DFT code", "energy_above_hull_meV_per_atom": 50, "magnetic_order": "ferromagnetic", "kind_of_order_is_decided_in_this_method": false}, "notes_on_the_results": {"notes": ["The remaining notes are on the crystal's structure and ground state.", "The magnetic order is undecided, since the lowest states are too close to rank with confidence.", "The crystal comes out as a metal with its U, which suits insulators: a U favours moments, and an order of charges or orbitals that would open a gap can be missed."]}, "run_times": {"this_property": ["Our DFT code, r²SCAN+U single point with Bader charges (16 atoms, 480 k-points, spin-polarised): 33 s on 16 vCPUs (AMD EPYC)."]}}